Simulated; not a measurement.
{"film": "amorphous In–Ga–Zn oxide (In:Ga:Zn = 2:1:1)", "defect": "an oxygen vacancy", "method": "Plane-wave PAW DFT in VASP 6.6.1, with the potentials In_d, Ga_d_GW, Zn, O and H, at 450 eV, in a periodic amorphous cell of about 72 metal atoms, made self-consistent at the one k-point (¼, ¼, ¼). Each run begins with a rough one in PBEsol, which in a charged cell gives a BRMIX warning, as it starts from neutral atoms. Every run is a single point at a structure that r²SCAN relaxed in our DFT code, in a cell that a learned potential had quenched. A defect's structure is a minimum from a search about one site. It needn't be the lowest there, nor its charge the stable one. The cell has one defect for about 100 O, and a uniform background cancels any charge. Its O are matched to the perfect film's by the least movement, which also names any vacant site, and a distance from the defect is from the nearest of that site and its H. r²SCAN and LAK are meta-GGAs, and HSE06 is a screened hybrid. A quadrupole coupling, as NMR sees it, is C_Q = eQV_zz/h, where V_zz is the largest principal value in size of the electric field gradient at the nucleus, with the atoms at rest and no spin. η is that tensor's asymmetry, from 0 to 1, and near 1 the sign of C_Q means little. Q is 2.85783 for ²H, −25.58 for ¹⁷O, 772 for ¹¹⁵In, 107 for ⁷¹Ga and 122 for ⁶⁷Zn, in mb (Pyykkö, Mol. Phys. 116, 1328, 2018), the last good to 8%. The cores are frozen, so their polarisation is left out. The atoms described are any H, any hydroxyl's O, the nearest metal to any H on metal and, where electrons are trapped, the nearby metal or pair of metals whose spheres gain most s electrons in r²SCAN. Beside an H, those must also match the metals that hold the electrons in our DFT code. If that leaves no O or no metal, the most changed one is added, which is that within 4 Å whose 1s level the defect moves most, up or down. In, Ga and Zn count as bonded to O within 2.65, 2.35 and 2.5 Å, and to H within 2.45, 2.2 and 2.25, and H to O within 1.3.", "film's_making": "The film is modelled by 8 cubic, periodic and stoichiometric cells of 171 atoms, with no surface and no hydrogen of their own. A learned potential cooled each from a melt, at 10 K/ps from 1,900 to 700 K, at no pressure. r²SCAN relaxed the cells to zero pressure, though a cube keeps a shear stress of about 1 GPa, and aged them: it put a vacancy (neutral, and +2) or a proton at each O, or a hydride beside each metal atom, relaxed, undid that and relaxed again, and kept any form that was over 0.04 eV lower with no O–O or metal–metal bond. A wider search can still find lower ones. A sputtered or ALD film isn't made so, and its structure may differ.", "known_errors": "Against PySCF's r²SCAN with all electrons in 11 small molecules, the gradients at In, Ga and Zn were on average 10 to 12% too small with the usual potentials, and 2 to 4% with semicore ones, which free the next s and p shells. With either they were about 4% too small at O, and 3% too large at H. In four cells of amorphous InGaZnO₄, semicore potentials raised In's by 10%, Ga's by 9% and Zn's by 4%. No value here is corrected for that. In five defects' cells with the usual potentials, a cutoff of 600 eV or four k-points moved an element's in r²SCAN by under 1% on average. No larger cell was tried, and no second code has repeated a film.", "lab_check": "Against seven measured couplings of Zn, Ga and O in crystalline oxides and hydroxides, r²SCAN's median miss was 20%, which misses our bar of 15%, LAK's 20% and HSE06's 18%. r²SCAN's were 20 to 26% too small at three Ga, 43% at the one Zn, and up to 17% too large at three O. With semicore potentials, which we tried afterwards, its median miss was 18%. We found none at In or H, or in a film.", "series": "Quadrupole couplings: oxygen vacancies in amorphous In–Ga–Zn oxide (In:Ga:Zn = 2:1:1)", "cell": {"name": "cell 2, site 152", "atoms_with_no_defect": "In36 Ga18 Zn18 O99", "side_Å": 13.01, "film's_density_g/cm³": 6.1}, "charge": "0", "metals_about_the_vacant_site_in_the_perfect_film": "InGa2", "atoms_within_4_Å_of_the_defect_or_described_below,_by_their_numbers_in_this_cell,_xyz_in_Å": "the vacant site: 0.00 0.00 0.00; Ga 49: 0.43 1.08 -1.06; Ga 43: -0.85 -1.19 -0.65; In 16: -1.01 1.20 1.44; O 158: 2.19 1.06 -0.42; O 131: -0.70 -2.42 0.84; O 128: -0.40 2.66 -0.38; O 114: 0.62 -2.01 -1.75; O 124: -2.67 0.49 0.41; O 140: 0.17 1.00 -2.87; Zn 69: 0.06 -1.83 2.64; O 134: -0.82 -0.14 3.11; In 30: 3.12 -0.50 0.69; O 79: 0.52 2.30 2.33; O 89: -2.11 -1.93 -1.78; O 145: 2.36 0.05 2.60; O 153: 2.55 -2.50 0.67; In 3: 1.11 -0.77 -3.47; In 25: 0.82 -3.70 -0.15", "nuclei": [{"nucleus": "¹⁷O of atom 124", "is": "the most changed O within 4 Å", "neighbours_(and_how_many_O_each_metal_has)": "Zn at 1.99 Å (4 O), In at 2.08 Å (5 O), In at 2.08 Å (5 O)", "from_the_defect_Å": 2.75, "in_the_perfect_film": "Zn at 1.98 Å (4 O), In at 2.06 Å (5 O), In at 2.09 Å (6 O)", "moved_from_there_Å": 0.06, "in_the_perfect_film_in_r²SCAN": {"C_Q_MHz": 3.82, "η": 0.79}, "C_Q_MHz": {"r²SCAN": -3.55, "LAK": 3.37, "HSE06": -3.8}, "η": {"r²SCAN": 0.97, "LAK": 0.99, "HSE06": 0.96}}, {"nucleus": "⁷¹Ga of atom 43", "is": "a metal with a share of the trapped electrons", "neighbours": "O at 1.85, 1.94 and 2.01 Å; nearest metal Ga at 2.64 Å", "from_the_defect_Å": 1.59, "in_the_perfect_film": "O at 1.80, 1.83, 1.90 and 1.97 Å; nearest metal In at 2.94 Å", "moved_from_there_Å": 0.27, "s_electrons_gained_in_r²SCAN": 0.07, "in_the_perfect_film_in_r²SCAN": {"C_Q_MHz": -27.4, "η": 0.63}, "C_Q_MHz": {"r²SCAN": -19.7, "LAK": -21.1, "HSE06": -20.6}, "η": {"r²SCAN": 0.81, "LAK": 0.78, "HSE06": 0.8}}, {"nucleus": "⁷¹Ga of atom 49", "is": "a metal with a share of the trapped electrons", "neighbours": "O at 1.83, 1.87 and 1.91 Å; nearest metal Ga at 2.64 Å", "from_the_defect_Å": 1.58, "in_the_perfect_film": "O at 1.81, 1.84, 1.87 and 1.88 Å; nearest metal In at 3.08 Å", "moved_from_there_Å": 0.33, "s_electrons_gained_in_r²SCAN": 0.06, "in_the_perfect_film_in_r²SCAN": {"C_Q_MHz": 14.7, "η": 1.0}, "C_Q_MHz": {"r²SCAN": -11.7, "LAK": -10.9, "HSE06": -12.0}, "η": {"r²SCAN": 0.43, "LAK": 0.44, "HSE06": 0.43}}], "other_atoms_within_4_Å": {"columns": "the atom (and its neighbours), its distance from the defect in Å, C_Q in MHz in the perfect film in r²SCAN, the same here in r²SCAN, LAK and HSE06, and η here in r²SCAN", "rows": ["In 16 (5 O, was 6 O) 2.13 -225 -297 -294 -313 0.74", "O 158 (In2Ga) 2.47 5.12 5.20 4.88 5.44 0.67", "O 131 (In2GaZn) 2.66 -2.06 -2.03 -1.91 -2.08 0.46", "O 128 (In3Ga) 2.72 2.51 -2.53 -2.33 -2.61 0.88", "O 114 (In3Ga) 2.73 -3.71 -3.26 -3.11 -3.47 0.88", "O 140 (InGaZn) 3.05 5.86 5.75 5.34 6.06 0.54", "Zn 69 (4 O) 3.21 -26.2 -26.1 -26.5 -27.2 0.95", "O 134 (In3Zn) 3.22 2.23 2.58 2.46 2.66 0.87", "In 30 (5 O) 3.24 231 202 200 211 0.67", "O 79 (In2GaZn) 3.32 -2.35 -2.56 -2.41 -2.66 0.16", "O 89 (InGa2) 3.37 -5.42 5.00 4.65 5.25 0.96", "O 145 (InGa2) 3.51 5.09 4.70 4.43 4.88 0.20", "O 153 (In4) 3.64 -2.46 -2.50 -2.33 -2.63 0.20", "In 3 (5 O) 3.73 -290 -278 -273 -295 0.95", "In 25 (6 O) 3.79 -103 -101 -98 -107 0.27"]}, "run_times": ["r²SCAN ground state, with core levels and field gradients, in VASP, 2 runs (170 to 171 atoms): 487 to 960 s each on 16 vCPUs (AMD EPYC, Intel Xeon).", "LAK ground state, with core levels and field gradients, in VASP (170 atoms): 643 s on 16 vCPUs (AMD EPYC).", "HSE06 ground state, with core levels and field gradients, in VASP (170 atoms): 4,898 s on 16 vCPUs (AMD EPYC)."]}